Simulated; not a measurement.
{"formula": "BaTi2O5", "space_group": "Pnma", "property": "surface energy and band edges", "of": {"face": "(0 1 0)", "termination": "BaTi2O5, with BaTi2O5 at 1.96 Å beneath it as cut"}, "method": {"name": "r²SCAN on a slab, with HSE06 for the band edges that are marked so", "program": "dft", "known_error": "In our tests on ten faces, ionisation energies were on average 0.4 eV off in HSE06 and 0.8 in r²SCAN, and up to 1.1 and 1.7 too low (MgO), and seven faces' affinities 0.3 and 0.4 eV off on average, and up to 0.9 and 1.2; the surface energy is untested."}, "notes": ["The band edges are the crystal's own, and leave out the face's states in the gap.", "The cut breaks 10.7 Ba–O (2.73 to 2.77 Å) and 7.1 Ti–O (2.00 Å) bonds per nm², for the two new faces together.", "The slab is bare and stoichiometric. A learned potential (PET-OMat) chose its cut and starting positions, from which r²SCAN relaxed it, with its middle held. A reconstruction may have been missed.", "The remaining notes are on the crystal's structure and ground state.", "In a wide-gap oxide of Ti, V, Nb, Ta, Mo or W, the gap in r²SCAN is typically 0 to 15% below the measured edge of absorption, by our tests."], "values": {"surface_energy_J_per_m2": 0.84, "ionisation_energy_eV": 5.87, "electron_affinity_eV": 2.57, "ionisation_energy_hse06_eV": 6.58, "electron_affinity_hse06_eV": 2.04, "gap_at_face_eV": 3.0, "filled_surface_states_above_valence_top_eV": 0.3, "tensile_surface_stress_averaged_over_directions_N_per_m": 1.5, "outer_atoms_move_out_from_slab_middle_A": {"Ba": -0.01, "Ti": -0.16, "O": {"least": -0.09, "greatest": 0.12}}}, "structure": {"cell": {"a": 10.304, "b": 3.919, "c": 10.913}, "sites": [["Ba", "4c", 0.05, 0.25, 0.177], ["Ti", "4c", 0.1468, 0.25, 0.5923], ["Ti", "4c", 0.2662, 0.25, 0.8974], ["O", "4c", 0.0996, 0.25, 0.9246], ["O", "4c", 0.1992, 0.25, 0.417], ["O", "4c", 0.2654, 0.25, 0.7201], ["O", "4c", 0.3258, 0.25, 0.0694], ["O", "4c", 0.4893, 0.25, 0.8508]], "relaxed_in": "r²SCAN", "starting_structure": "a calculated one from the Materials Project", "slab": {"atoms": 160, "thickness_A": 19.6, "surface_cell": {"a": 10.3, "b": 10.91, "gamma": 90.0}}}, "ground_state": {"method": "r²SCAN", "program": "dft", "energy_above_hull_meV_per_atom": 1, "magnetic_order": "none"}, "run_times": {"this_property": ["The learned potential PET-OMat, first guess at the structure, which DFT may not use (32 atoms): 28 s on 4 vCPUs (Intel Xeon).", "The learned potential PET-OMat, screening and relaxations of candidate slabs, 5 runs: from 81 s (at most 128 atoms, 1 face) to 12 min (at most 128 atoms, 12 faces) on 16 vCPUs (AMD EPYC), summing to 21 min.", "r²SCAN relaxation in a fixed cell, 6 runs (cell with vacuum): from 19 s (32 atoms, 10 k-points, 8 steps) to 2.0 min (160 atoms, 4 k-points, 7 steps) on 16 vCPUs (AMD EPYC), summing to 4.9 min.", "r²SCAN single point, 7 runs (32 atoms): from 18 s (28 k-points) to 36 s (12 k-points, cell with vacuum) on 4 vCPUs (AMD EPYC), summing to 2.8 min.", "r²SCAN single point, 5 runs (cell with vacuum): from 28 s (64 atoms, 12 k-points) to 66 s (160 atoms, 4 k-points) on 16 vCPUs (AMD EPYC), summing to 3.1 min.", "r²SCAN single point with band energies, 3 runs (cell with vacuum): from 43 s (64 atoms, 12 k-points, bands at 21 k-points) to 2.1 min (160 atoms, 4 k-points, bands at 12 k-points) on 16 vCPUs (AMD EPYC), summing to 3.8 min.", "r²SCAN single point with band energies, 2 runs (32 atoms, bands at 1 k-point): 11 s (12 k-points) and 16 s (24 k-points) on 4 vCPUs (AMD EPYC).", "HSE06 single point with band energies (32 atoms, 12 k-points, bands at 1 k-point): 24 s on 16 vCPUs (AMD EPYC).", "HSE06 single point, 2 runs (32 atoms, 8 k-points, cell with vacuum): 6.2 to 6.7 min each on 16 vCPUs (AMD EPYC).", "HSE06 single point (96 atoms, 4 k-points, cell with vacuum): 40 min on 32 vCPUs (AMD EPYC).", "Together these used 34 vCPU-hours.", "These runs were for 3 cuts of its faces together."]}}